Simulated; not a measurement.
{"formula": "Cu2SiTe4", "space_group": "P-42m", "property": "band gap", "method": {"name": "HSE06, without phonons or spin–orbit coupling", "program": "dft", "known_error": "In our tests HSE06 closed several narrow gaps, of up to 0.3 eV, and an optical one of 0.75 eV. A zero can also be false where the real crystal has a lower symmetry."}, "notes": ["The calculation keeps the crystal's symmetry, so it could miss a gap that needs orbitals or charges to order, or atoms to pair."], "values": {"band_gap_eV": 0.0, "band_gap_with_spin_orbit_eV": null}, "structure": {"cell": {"a": 5.918, "c": 5.407}, "sites": [["Cu", "2e", 0.5, 0, 0], ["Si", "1b", 0.5, 0.5, 0.5], ["Te", "4n", 0.2402, 0.2402, 0.2604]], "relaxed_in": "r²SCAN+rVV10", "starting_structure": "a calculated one from the Alexandria database"}, "ground_state": {"method": "r²SCAN+rVV10", "program": "dft", "energy_above_hull_meV_per_atom": 62, "band_gap_eV": 0.0, "band_gap_with_spin_orbit_eV": 0.0, "magnetic_order": "none"}, "notes_on_the_results": {"notes": ["HSE06 with spin–orbit coupling wasn't run, since so plain a metal would have no gap with it either."]}, "run_times": {"this_property": ["HSE06 single point with band energies (7 atoms, 5×5×5 k-mesh, bands at 8 k-points): 36 s on 16 vCPUs (Intel Xeon).", "HSE06 single point (7 atoms, 5×5×5 k-mesh): 41 s on 16 vCPUs (Intel Xeon).", "Together these used 21 vCPU-minutes."]}}